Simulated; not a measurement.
{"formula": "SrMnIrSi2", "space_group": "I-4m2", "property": "magnetic ground state among collinear orders", "method": {"name": "r²SCAN", "program": "dft", "known_error": "On metals of V to Ni other than oxides and halides in our tests, it told rightly whether a magnet has a net moment or is an antiferromagnet in 82 of 96, made strong magnets' net moments 14% too large on average, and gave moments to 13 of 22 that have no magnetic order. Its competing phases and elements may have used any of our builds. Put on one zero, their energies agreed within 0.13 meV per atom in nine of ten, but about one magnetic run in fifty ended in another state."}, "notes": ["The moments are spins alone, and a site's is that within a sphere whose radius is about 0.4 of its atom's shortest bond.", "The values with spin–orbit coupling rest on a further run, with no atom moved and the spins started along c. All the others leave it out.", "The polarisation is averaged over about 0.1 eV.", "Moments that are too large can reverse the polarisation's sign, as they do in iron.", "In our tests r²SCAN made most magnetic metals' net moments too large, a few by over half. A weak moment can be several times too large, and even a large one may not be real."], "caution": "Some of these results are doubtful; see the notes after them.", "structure": {"cell": {"a": 4.08, "c": 10.678}, "sites": [["Sr", "2a", 0, 0, 0], ["Mn", "2c", 0, 0.5, 0.25], ["Ir", "2d", 0, 0.5, 0.75], ["Si", "4e", 0, 0, 0.3727]], "relaxed_in": "r²SCAN", "starting_structure": "a calculated one from the Alexandria database"}, "values": {"magnetic_order": "ferromagnetic", "kind_of_order_is_decided_in_this_method": false, "net_moment_μB_per_formula_unit": 2.68, "magnetisation_T": 0.35, "site_moments_μB": {"Sr": -0.03, "Mn": 3.03, "Ir": -0.09, "Si": -0.09}, "spin_polarisation_at_fermi_level_percent": 25, "with_spin_orbit": {"sizes_of_spin_moments_μB": {"Mn": 3.05}, "net_spin_moment_μB_per_formula_unit": 2.77}, "without_it_on_the_same_k_points": {"sizes_of_spin_moments_μB": {"Mn": 3.05}, "net_spin_moment_μB_per_formula_unit": 2.78}, "list_of_orders": [{"order": "parallel spins", "energy_meV_per_magnetic_atom": 0}, {"order": "spins opposed in 1/4 of the Mn–Mn pairs at 4.08 Å and 1/4 at 6.07 Å", "energy_meV_per_magnetic_atom": 7.4}, {"order": "spins opposed in half of the Mn–Mn pairs at 4.08 Å and half at 6.07 Å", "energy_meV_per_magnetic_atom": 21}, {"order": "spins opposed in none of the Mn–Mn pairs at 4.08 Å and all at 6.07 Å", "energy_meV_per_magnetic_atom": 25}, {"order": "spins opposed in all of the Mn–Mn pairs at 4.08 Å and half at 6.07 Å", "energy_meV_per_magnetic_atom": 186}]}, "ground_state": {"method": "r²SCAN", "program": "dft", "energy_above_hull_meV_per_atom": 24}, "notes_on_the_results": {"notes": ["By their coarse meshes of k-points, the list's energies can be several meV off.", "The magnetic order is undecided, since the lowest states are too close to rank with confidence. One of them has opposed spins and no net moment, and the values are for another.", "This is the lowest state found from five collinear starts. The list's distances and energies, per Mn, are from rougher runs with fewer k-points, on the structure relaxed from parallel spins. With the two compared states relaxed and with the full k-points, the best other state lies 3.8 meV per Mn higher."]}}